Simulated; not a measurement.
{"formula": "SrNH", "space_group": "Pnma", "property": "effective masses", "method": {"name": "r²SCAN without spin–orbit coupling or phonons, as the bare bands' conductivity masses, averaged over each edge's carriers at 300 K", "program": "The DFT code and BoltzTraP2 26.3.1", "known_error": "In our tests against HSE06 with spin–orbit coupling, r²SCAN's mean masses were 8% off for the electrons of 12 semiconductors and 13% off for the holes of nine, which were mostly too light."}, "notes": ["A carrier's mass is the harmonic mean over directions.", "The distance to the next band is the least at one k-point, among the states within 0.1 eV of the edge.", "Coordinates of k are in the reciprocal axes of the conventional cell.", "The remaining notes are on the crystal's structure and ground state.", "The gap in r²SCAN is typically 20 to 30% too narrow, by our tests."], "caution": "The crystal's structure or ground state is in some doubt; see the notes after the results.", "structure": {"cell": {"a": 7.535, "b": 3.945, "c": 5.6}, "sites": [["Sr", "4c", 0.1472, 0.25, 0.1918], ["N", "4c", 0.1156, 0.25, 0.7371], ["H", "4c", 0.018, 0.25, 0.6084]], "relaxed_in": "r²SCAN", "starting_structure": "a calculated one from the Materials Project"}, "values": {"electron_mass_mₑ": 0.65, "electron_masses_by_direction_mₑ": {"along c": 0.54, "along b": 0.7, "along a": 0.74}, "electron_density_of_states_mass_mₑ": 1.1, "effective_density_of_conduction_states_at_300_K_per_cm3": 2.9e+19, "conduction_bottom_at": "near k = (0, 0.46, 0)", "distance_to_the_next_conduction_band_eV": 0.0, "hole_mass_mₑ": 1.0, "hole_masses_by_direction_mₑ": {"along b": 0.55, "along a": 1.1, "along c": 3.2}, "hole_density_of_states_mass_mₑ": 1.3, "effective_density_of_valence_states_at_300_K_per_cm3": 3.6e+19, "valence_top_at": "Γ", "distance_to_the_next_valence_band_eV": 0.03}, "ground_state": {"method": "r²SCAN", "program": "dft", "energy_above_hull_meV_per_atom": 0, "magnetic_order": "none"}, "notes_on_the_results": {"notes": ["The remaining notes are on the crystal's structure and ground state.", "Learned potentials relaxed some other structures of this formula and put them higher, and DFT didn't calculate them, so one may still be lower."]}, "run_times": {"this_property": ["r²SCAN single point with band energies, 2 runs (12 atoms, 48 k-points): 6 s (bands at 1 k-point) and 11 s (bands at 69 k-points) on 4 vCPUs (AMD EPYC).", "r²SCAN single point with band energies, 5 runs (12 atoms, 48 k-points): from 5 s (bands at 254 k-points) to 8 s (bands at 320 k-points) on 16 vCPUs (AMD EPYC), summing to 35 s.", "BoltzTraP2, band interpolation and Boltzmann transport (12 atoms, 6 bands, 719 irreducible k-points): 30 s on 4 vCPUs (AMD EPYC).", "Together these used 12 vCPU-minutes."]}}